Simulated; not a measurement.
{"formula": "LuOCl", "space_group": "R-3m", "property": "refractive index and optical absorption", "method": {"name": "r²SCAN+rVV10 by independent particles, moved to HSE06's gap, without excitons, local fields, phonons or spin–orbit coupling", "program": "dft", "known_error": "In our tests on 54 crystals with direct gaps over 1.2 eV, it missed the refractive index measured below the gap by 3% on average, while Abbe numbers were about a quarter too high, and absorption near the edge was often only half the measured."}, "notes": ["Local fields would lower the index and the absorption most for light polarised perpendicular to its layers. In our tests on four layered semiconductors, that index less the one within the layers was 0.2 to 0.6 too high, so a large birefringence may be half the real one, and a small one many times too small or of the wrong sign.", "r²SCAN puts lutetium's filled 4f level too high, so it may form the valence top here or mix into it, where a real crystal's doesn't.", "The onsets share the error of HSE06's gap. In our tests on 19 crystals other than halides to which it gave over 6 eV, HSE06 missed the measured gap, mostly an edge of absorption, by 0.65 eV on average, and was usually too narrow.", "The remaining notes are on the crystal's structure and ground state.", "The gap in r²SCAN+rVV10 is typically 20 to 30% too narrow, by our tests."], "values": {"refractive_index_at_long_wavelengths": 1.89, "electronic_permittivity": 3.57, "refractive_index_at_589_nm": 1.92, "refractive_index_at_589_nm_by_polarisation": {"across c": 1.93, "along c": 1.9}, "birefringence_at_long_wavelengths": 0.026, "birefringence_at_589_nm": 0.028, "abbe_number": 50, "onset_of_direct_absorption_at_1_per_μm_eV": 6.47, "onset_above_band_gap_eV": 0.41, "onset_of_direct_absorption_at_10_per_μm_eV": 6.89, "direct_absorption_at_589_nm_per_μm": 0, "efficiency_of_an_ideal_solar_cell_0.5_μm_thick_by_direct_absorption_percent": 0.0}, "structure": {"cell": {"a": 3.685, "c": 27.664}, "sites": [["Lu", "6c", 0, 0, 0.1161], ["O", "6c", 0, 0, 0.1968], ["Cl", "6c", 0, 0, 0.3875]], "relaxed_in": "r²SCAN+rVV10", "starting_structure": "a calculated one, made by putting other elements into a structure from the Materials Project or the Crystallography Open Database and relaxing it with the learned potential PET-OMat"}, "ground_state": {"method": "r²SCAN+rVV10", "program": "dft", "energy_above_hull_meV_per_atom": 0, "magnetic_order": "none"}, "notes_on_the_results": {"notes": ["Every transition is moved up by 1.04 eV, which makes the least direct gap 6.35 eV, as in HSE06. The band gap in HSE06 is 6.06 eV, and without phonons nothing is absorbed between the two.", "The transition across r²SCAN+rVV10's least direct gap, at Γ, is allowed: its Kane energy 2|p|²/m is 1.44 eV, as a mean over polarisations (0.00 across c and 4.3 along c).", "Some polarisation reaches 1 per μm at 6.36 eV, and at 6.70 eV all of them do, a spread of 0.34 eV. By axis, it is first reached at 6.70 eV across c and 6.36 eV along c.", "Up to 13 eV, the mean ε₂, smoothed by 0.1 eV, has 5 peaks, of which the lowest in energy and the most prominent are 1.5 at 7.2 eV, 4.7 at 8.4 eV, 6.3 at 9.4 eV and 7.4 at 11.3 eV."]}, "run_times": {"this_property": ["HSE06 single point with band energies (6 atoms, 50 k-points, bands at 2 k-points): 15 s on 16 vCPUs (Intel Xeon).", "r²SCAN+rVV10 single point with independent-particle optics (6 atoms, 169 k-points, 71 bands, k·p interpolation between the k-points): 32 s on 4 vCPUs (Intel Xeon).", "r²SCAN+rVV10 single point with independent-particle optics (6 atoms, 169 k-points, 1 k-point for the optics, 24 empty bands): 13 s on 4 vCPUs (Intel Xeon).", "Together these used 7.0 vCPU-minutes."]}}